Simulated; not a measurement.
{"formula": "C14H10N2O", "space_group": "P2_1", "property": "orbital make-up of the electronic states", "method": {"name": "r²SCAN+rVV10, with Löwdin's projections of the states", "program": "our DFT code", "known_error": "In our tests on 61 crystals, our DFT code and VASP agreed within 0.05 eV on a centre and 1 point on a share nine times in ten, but another choice of orbitals often changes a share by 10 to 60% of itself, and typically moves a centre by 0.1 eV, or by 0.3 for an early metal's d and 0.7 for a metal's p."}, "notes": ["Our DFT code projects the states on free atoms' orbitals, made orthogonal by Löwdin's method, and our own script averages over energy, so counts and shares are approximate.", "A shell's centre is the mean energy of the middle 80% of its filled states, over all its element's atoms, and its marks are the means around their 10% and 90% points. Its count includes its share of the bonds, so a formally empty shell has one too.", "Energies are from the valence-band top, and states are counted down to −12 eV. A shell may have gaps between its marks, so its centre is a mean and needn't be a level. Weight in a distant band can pull a mark far out, and the centre too.", "The shares of the highest filled and the lowest empty state are means over any states that are degenerate with them. Those within 0.3 eV can differ, since a flatter band nearby can outweigh that state.", "The rest of the states lies in shells that aren't named, such as most elements' outer s, or in no orbital, as between the atoms.", "The remaining notes are on the crystal's structure and ground state.", "In a crystal of molecules, the gap in r²SCAN+rVV10 was typically 35 to 45% narrower than by G₀W₀ in our tests."], "caution": "Some of these results are doubtful; see the notes after them.", "structure": {"cell": {"a": 4.566, "b": 15.547, "c": 7.613, "beta": 92.39}, "sites": [["C", "2a", 0.0255, 0, 0.1648], ["C", "2a", 0.0467, 0.7127, 0.3074], ["C", "2a", 0.1178, 0.0392, 0.3259], ["C", "2a", 0.1574, 0.0247, 0.0089], ["C", "2a", 0.134, 0.7438, 0.146], ["C", "2a", 0.1653, 0.7479, 0.4612], ["C", "2a", 0.1937, 0.434, 0.8427], ["C", "2a", 0.3326, 0.1034, 0.3257], ["C", "2a", 0.371, 0.0875, 0.0105], ["C", "2a", 0.3425, 0.8082, 0.1367], ["C", "2a", 0.3763, 0.8129, 0.4532], ["C", "2a", 0.4545, 0.1273, 0.1697], ["C", "2a", 0.4911, 0.3467, 0.3897], ["C", "2a", 0.4708, 0.8438, 0.2906], ["H", "2a", 0.1124, 0.1613, 0.6875], ["H", "2a", 0.0875, 0.9932, 0.8869], ["H", "2a", 0.0341, 0.7174, 0.0259], ["H", "2a", 0.1436, 0.4703, 0.5498], ["H", "2a", 0.0963, 0.7256, 0.5878], ["H", "2a", 0.2466, 0.407, 0.9725], ["H", "2a", 0.4052, 0.1321, 0.4496], ["H", "2a", 0.4036, 0.8317, 0.0093], ["H", "2a", 0.4757, 0.1054, 0.8907], ["H", "2a", 0.379, 0.6771, 0.8284], ["O", "2a", -0.0064, 0.5162, 0.5217], ["N", "2a", 0.3179, 0.4081, 0.702], ["N", "2a", 0.3781, 0.3722, 0.261]], "relaxed_in": "r²SCAN+rVV10", "starting_structure": "a measured one from the Crystallography Open Database"}, "values": {"filled_shells": {"C 2p": {"electrons_per_atom": 2.7, "centre_eV": -5.1, "lower_mark_eV": -9.7, "upper_mark_eV": -1.3}, "H 1s": {"electrons_per_atom": 0.7, "centre_eV": -6.17, "lower_mark_eV": -10.0, "upper_mark_eV": -3.4}, "O 2p": {"electrons_per_atom": 4.6, "centre_eV": -4.86, "lower_mark_eV": -9.3, "upper_mark_eV": -1.1}, "N 2p": {"electrons_per_atom": 3.5, "centre_eV": -3.71, "lower_mark_eV": -7.2, "upper_mark_eV": -1.2}}, "shares_within_0.3_eV_of_the_valence_band_top_percent": {"C 2p": 71, "O 2p": 17, "N 2p": 11, "the rest": 1}, "shares_within_0.3_eV_of_the_conduction_band_bottom_percent": {"C 2p": 82, "N 2p": 13, "O 2p": 2, "the rest": 3}, "shares_of_the_highest_filled_state_percent": {"C 2p": 69, "O 2p": 16, "N 2p": 13, "the rest": 1}, "shares_of_the_lowest_empty_state_percent": {"C 2p": 84, "N 2p": 11, "O 2p": 2, "the rest": 3}}, "ground_state": {"method": "r²SCAN+rVV10", "program": "our DFT code", "energy_above_hull_meV_per_atom": 236, "magnetic_order": "none"}, "notes_on_the_results": {"notes": ["What a shell has below the lowest energy that is counted, as in the 2s bands of N, O and F, is left out, so its count can be short. That limit may run through a band here, so the marks and centres of H 1s may depend on it.", "The remaining notes are on the crystal's structure and ground state.", "Its volume ends 9% smaller than in the measured structure from which it began. The calculation leaves out thermal and zero-point expansion."]}, "run_times": {"this_property": ["Our DFT code, r²SCAN+rVV10 single point with density of states (54 atoms, 72 k-points, 384-point k-mesh for the density of states): 1.8 min on 16 vCPUs (AMD EPYC)."]}}